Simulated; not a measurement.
{"formula": "C16H20N2O6", "space_group": "P-1", "property": "refractive index and optical absorption", "method": {"name": "r²SCAN+rVV10 by independent particles, moved to HSE06's gap, without excitons, local fields, phonons or spin–orbit coupling", "program": "dft", "known_error": "In our tests on three crystals of molecules or rare-gas atoms the refractive index was 6 to 9% too high, partly because their relaxed cells are denser than the measured ones."}, "notes": ["Local fields, which are strong in a molecule or a molecular ion, would lower the index most along its bonds, and can halve the birefringence, though they hardly changed a carbonate's.", "The onsets rest on HSE06's gap, which is too narrow in such crystals, and leave out excitons, which lower a real edge and so take back much of that error, or reverse it. In our two tests, that gap lay 0.3 and 0.4 eV above the measured edge of absorption.", "Coordinates of k are in the reciprocal axes of the conventional cell.", "The remaining notes are on the crystal's structure and ground state.", "In a crystal of molecules, the gap in r²SCAN+rVV10 was typically 35 to 45% narrower than by G₀W₀ in our tests."], "structure": {"cell": {"a": 7.05, "b": 6.965, "c": 9.106, "alpha": 72.63, "beta": 86.67, "gamma": 65.66}, "sites": [["C", "2i", 0.0186, 0.3545, 0.2642], ["C", "2i", 0.0394, 0.75, 0.427], ["C", "2i", 0.1517, 0.1453, 0.52], ["C", "2i", 0.174, 0.54, 0.6864], ["C", "2i", 0.2078, 0.5887, 0.5296], ["C", "2i", 0.2605, 0.9615, 0.0129], ["C", "2i", 0.2984, 0.7988, 0.9261], ["C", "2i", 0.4165, 0.4677, 0.4768], ["H", "2i", 0.0562, 0.3854, 0.1451], ["H", "2i", 0.0537, 0.7911, 0.3034], ["H", "2i", 0.1737, 0.8626, 0.8369], ["H", "2i", 0.2912, 0.0226, 0.5916], ["H", "2i", 0.2969, 0.4131, 0.772], ["H", "2i", 0.3084, 0.6415, 1.0041], ["H", "2i", 0.3546, 0.9816, 0.2045], ["H", "2i", 0.4054, 0.5029, 0.3516], ["H", "2i", 0.4468, 0.771, 0.8726], ["H", "2i", 0.4664, 0.2893, 0.5289], ["O", "2i", 0.1409, 0.1564, 0.9663], ["O", "2i", 0.3629, 0.1017, 0.3181], ["O", "2i", 0.3748, 0.8699, 0.1465], ["N", "2i", 0.1786, 0.1987, 0.367]], "relaxed_in": "r²SCAN+rVV10", "starting_structure": "a measured one from the Crystallography Open Database"}, "values": {"refractive_index_at_long_wavelengths": 1.72, "electronic_permittivity": 2.97, "refractive_index_at_589_nm": 1.77, "refractive_index_at_589_nm_by_polarisation": {"at 19° from b": 1.53, "at 29° from c": 1.78, "at 44° from a": 1.98}, "birefringence_at_long_wavelengths": 0.386, "birefringence_at_589_nm": 0.451, "abbe_number": 21, "onset_of_direct_absorption_at_1_per_μm_eV": 4.42, "onset_above_band_gap_eV": 0.02, "onset_of_direct_absorption_at_10_per_μm_eV": 4.42, "direct_absorption_at_589_nm_per_μm": 0, "efficiency_of_an_ideal_solar_cell_0.5_μm_thick_by_direct_absorption_percent": 0.0}, "ground_state": {"method": "r²SCAN+rVV10", "program": "dft", "energy_above_hull_meV_per_atom": 234, "magnetic_order": "none"}, "notes_on_the_results": {"notes": ["Every transition is moved up by 0.89 eV, which makes the least direct gap 4.42 eV, as in HSE06. That is also its band gap, to within 0.02 eV.", "The transition across r²SCAN+rVV10's least direct gap, at the zone-boundary point k = (0, 0.5, 0), is allowed: its Kane energy 2|p|²/m is 1.96 eV, as a mean over polarisations.", "Some polarisation reaches 1 per μm at 4.42 eV, and at 4.76 eV all of them do, a spread of 0.35 eV. The first polarisation lies at 48° from a and the last at 51° from c, 90° apart.", "Up to 11 eV, the mean ε₂, smoothed by 0.1 eV, has 5 peaks, of which the lowest in energy and the most prominent are 4.2 at 4.6 eV, 3.4 at 6.3 eV, 2.0 at 8.0 eV and 1.4 at 10.2 eV."]}, "run_times": {"this_property": ["HSE06 single point with band energies (44 atoms, 18 k-points, bands at 8 k-points): 14 s on 16 vCPUs (AMD EPYC).", "r²SCAN+rVV10 single point with independent-particle optics (44 atoms, 48 k-points, 165 bands, k·p interpolation between the k-points): 32 s on 16 vCPUs (Intel Xeon).", "r²SCAN+rVV10 single point with independent-particle optics (44 atoms, 48 k-points, 1 k-point for the optics, 65 empty bands): 18 s on 16 vCPUs (AMD EPYC).", "Together these used 17 vCPU-minutes."]}}